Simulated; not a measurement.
{"formula": "Mg3CuZn8", "space_group": "R3m", "property": "plasma frequency and Fermi velocity", "method": {"name": "r²SCAN", "program": "The DFT code and BoltzTraP2 26.3.1", "known_error": "In our tests on 28 metals, its plasma frequencies missed the measured ones by 13% in the median and were mostly too high, most of all in the magnets Fe and FeSn, at 1.7 and 2.6 times the measured."}, "notes": ["BoltzTraP2 interpolated the bands from 826 irreducible k-points. The sums over the Fermi surface are at 300 K, without spin–orbit coupling. The plasma frequency is Drude's, unscreened. All electrons are taken to have one mean free path λ, which isn't calculated. Correlations that make electrons heavier are left out."], "structure": {"cell": {"a": 5.067, "c": 24.826}, "sites": [["Mg", "3a", 0, 0, 0], ["Mg", "3a", 0, 0, 0.1268], ["Mg", "3a", 0, 0, 0.5063], ["Cu", "3a", 0, 0, 0.6288], ["Zn", "3a", 0, 0, 0.3146], ["Zn", "3a", 0, 0, 0.8149], ["Zn", "9b", 0.1662, 0.8338, 0.8997], ["Zn", "9b", 0.1677, 0.8323, 0.3965]], "relaxed_in": "r²SCAN", "starting_structure": "a calculated one from the Alexandria database"}, "values": {"plasma_frequency_eV": 5.97, "rms_fermi_velocity_1e5_m_per_s": 9.73, "resistivity_times_mean_free_path_1e-16_ohm_m2": 14.2, "lowest_plasma_frequency_eV": 5.93, "highest_plasma_frequency_eV": 6.04, "resistivity_times_mean_free_path_along_best_axis_1e-16_ohm_m2": 13.8, "resistivity_times_mean_free_path_along_worst_axis_1e-16_ohm_m2": 14.4}, "ground_state": {"method": "r²SCAN", "program": "dft", "energy_above_hull_meV_per_atom": 54, "magnetic_order": "none"}, "notes_on_the_results": {"notes": ["The plasma frequency is 5.93 eV in the ab plane and 6.04 along c, with a root mean square of 5.97. On their own k-mesh, these sums have 0.22 states per eV and atom at the Fermi level.", "The resistivity times λ is 14.4 × 10⁻¹⁶ Ω m² in the ab plane and 13.8 along c, with a harmonic mean of 14.2."]}, "run_times": {"this_property": ["r²SCAN single point with band energies (12 atoms, 256 k-points, bands at 58 k-points): 27 s on 4 vCPUs (AMD EPYC).", "r²SCAN single point with band energies, 6 runs (12 atoms, 256 k-points): from 16 s (bands at 132 k-points) to 38 s (bands at 826 k-points) on 16 vCPUs (AMD EPYC), summing to 2.8 min.", "BoltzTraP2, band interpolation and Boltzmann transport, 4 runs (12 atoms): from 9 s (5 bands, 58 irreducible k-points) to 18 s (6 bands, 290 irreducible k-points) on 4 vCPUs (AMD EPYC), summing to 53 s.", "Together these used 50 vCPU-minutes."]}}